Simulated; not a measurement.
{"formula": "PuIrIn5", "space_group": "P4/mmm", "property": "orbital make-up of the electronic states", "method": {"name": "r²SCAN, with Löwdin's projections of the states", "program": "our DFT code", "known_error": "In our tests on 61 crystals, our DFT code and VASP agreed within 0.05 eV on a centre and 1 point on a share nine times in ten, but another choice of orbitals often changes a share by 10 to 60% of itself, and typically moves a centre by 0.1 eV, or by 0.3 for an early metal's d and 0.7 for a metal's p."}, "notes": ["Our DFT code projects the states on free atoms' orbitals, made orthogonal by Löwdin's method, and our own script averages over energy, so counts and shares are approximate.", "A shell's centre is the mean energy of the middle 80% of its filled states, over all its element's atoms, and its marks are the means around their 10% and 90% points. Its count includes its share of the bonds, so a formally empty shell has one too.", "Energies are from the Fermi level, and states are counted down to −12 eV, or −17 for Pu 6d, In 5s and In 5p. A shell may have gaps between its marks, so its centre is a mean and needn't be a level. Weight in a distant band can pull a mark far out, and the centre too.", "In reality the 5f states of Pu are much changed by spin–orbit coupling and by correlation, which are left out, so their figures are only a rough guide.", "Densities of states are of both spins, and are converged to about 5%, except beside narrow peaks and in dips. Those at the Fermi level are averaged over about 0.1 eV, so beside a steep edge they take in its tail.", "The rest of the states lies in shells that aren't named, such as most elements' outer s, or in no orbital, as between the atoms. Most metals' empty p shells aren't projected on, so their neighbours' counts and shares take in part of that weight.", "The d shell of Pu is wide enough to take in part of the neighbours' states, so its weight in the filled states and at the Fermi level can be too high.", "These states are calculated without spin–orbit coupling, which would split In 5p and Ir 5d.", "The remaining notes are on the crystal's structure and ground state.", "A partly filled 5f shell has several states in r²SCAN, and a calculation can end in one that is up to 0.1 eV per atom above the lowest, with another gap and another ranking of the magnetic orders. In our tests, r²SCAN's volumes for metals with moments on plutonium ran from 6% too small to 10% too large.", "The ground state's moments on plutonium are the spins alone, without the orbital moments that spin–orbit coupling brings. The real moments on plutonium, and their order, may be quite different, and in many such metals they vanish.", "DFT can miss strong correlation in the 5f bands of plutonium, so the real states at the Fermi level may be quite different.", "r²SCAN can give a metal moments that are too large, or that the real one lacks, and can choose the wrong order."], "caution": "The crystal's structure or ground state is in some doubt; see the notes after the results.", "structure": {"cell": {"a": 4.656, "c": 7.494}, "sites": [["Pu", "1a", 0, 0, 0], ["Ir", "1b", 0, 0, 0.5], ["In", "1c", 0.5, 0.5, 0], ["In", "4i", 0, 0.5, 0.3018]], "relaxed_in": "r²SCAN", "starting_structure": "a calculated one from the Alexandria database"}, "values": {"filled_shells": {"Pu 6d": {"electrons_per_atom": 2.7, "centre_eV": -2.89, "lower_mark_eV": -6.8, "upper_mark_eV": -0.6}, "Pu 5f": {"electrons_per_atom": 5.5, "centre_eV": -0.77, "lower_mark_eV": -1.5, "upper_mark_eV": -0.2}, "Ir 5d": {"electrons_per_atom": 8.1, "centre_eV": -2.55, "lower_mark_eV": -4.4, "upper_mark_eV": -1.2}, "In 5s": {"electrons_per_atom": 1.0, "centre_eV": -5.68, "lower_mark_eV": -8.5, "upper_mark_eV": -2.4}, "In 5p": {"electrons_per_atom": 1.8, "centre_eV": -3.18, "lower_mark_eV": -7.3, "upper_mark_eV": -0.7}}, "states_at_the_fermi_level_per_eV_per_atom": 0.52, "mean_states_per_eV_per_atom_in_ranges_from_the_fermi_level": {"−1.5 to 0 eV": 0.97, "−0.3 to 0 eV": 0.65, "0 to 0.3 eV": 0.49, "0 to 1.5 eV": 0.49}, "shares_at_the_fermi_level_percent": {"Pu 5f": 47, "In 5p": 28, "Pu 6d": 11, "Ir 5d": 8, "In 5s": 4, "the rest": 2}, "states_at_the_fermi_level_per_eV_per_atom_of_its_element": {"Pu 6d": 0.39, "Pu 5f": 1.72, "Ir 5d": 0.29, "In 5s": 0.026, "In 5p": 0.2}}, "ground_state": {"method": "r²SCAN", "program": "our DFT code", "energy_above_hull_meV_per_atom": 0, "magnetic_order": "antiferromagnetic"}, "notes_on_the_results": {"notes": ["Within 1.5 eV of the Fermi level the density of states, per eV and atom and averaged over about 0.1 eV, is highest (1.31) at −0.45 eV. It stays above half of that from −0.83 to −0.18 eV. Within 1.5 eV of the Fermi level it is lowest (0.35) at +0.55 eV.", "The remaining notes are on the crystal's structure and ground state.", "Spin–orbit coupling takes the ground state's density of states at the Fermi level from 0.52 to 0.69 per eV per atom. So large a change may come from a sharp peak, and is then unreliable."]}, "run_times": {"this_property": ["Our DFT code, r²SCAN single point with density of states (14 atoms, 180 k-points, 900-point k-mesh for the density of states, spin-polarised): 83 s on 16 vCPUs (Intel Xeon)."]}}